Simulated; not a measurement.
{"formula": "NaNp2F8", "space_group": "C2/m", "property": "electric field gradients and quadrupole couplings", "method": {"name": "r²SCAN+U (U = 1 eV on Np)", "program": "dft", "known_error": "In our tests on 74 crystals, none a known magnet or with a U, 83 quadrupole couplings lay typically 10% from the measured ones, but small ones can be far off, and in four salts with nearly degenerate d orbitals Fe's Mössbauer splittings were mostly 1.6 to 3 times too large."}, "notes": ["The gradients are for atoms at rest. Vzz is the tensor's principal value of largest size. A coupling is the size of eQVzz/h, for the isotope's tabulated quadrupole moment Q (Stone, IAEA, INDC(NDS)-0833, 2021). A site's number counts its element's sites in the structure's order.", "Spin–orbit coupling is left out, which can move the gradients at and beside Np. In our tests it moved some heavy elements' by next to nothing, and Bi's in Bi₂Se₃ by over half.", "The gradients are those of the magnetic state, whose order, uneven filling of the orbitals or slight distortion can give a site a gradient or an asymmetry that the structure's symmetry forbids. Where it makes a site's atoms differ, the largest is given. An NQR line leaves out the hyperfine field of that order, which would split it.", "The remaining notes are on the crystal's structure and ground state.", "The ground state's moments on neptunium are the spins alone, without the orbital moments that spin–orbit coupling brings. The real moments on neptunium, and their order, may be quite different, or they may vanish.", "r²SCAN+U can choose the wrong magnetic order, or give one to a crystal that really has none."], "caution": "Some of these results are doubtful; see the notes after them.", "values": {"sites": {"Na": {"Vzz_1e21_V_per_m2": -1.15, "asymmetry": 0.59, "Vzz_axis": "towards a neighbouring F", "isotope": "23Na", "quadrupole_coupling_size_MHz": 2.89, "highest_NQR_line_MHz": 1.53}, "Np": {"Vzz_1e21_V_per_m2": null}, "F1": {"Vzz_1e21_V_per_m2": 3.68, "asymmetry": 0.82}, "F2": {"Vzz_1e21_V_per_m2": -2.87, "asymmetry": 0.45}, "F3": {"Vzz_1e21_V_per_m2": -2.92, "asymmetry": 0.59}, "F4": {"Vzz_1e21_V_per_m2": 3.25, "asymmetry": 0.9}}}, "structure": {"cell": {"a": 13.903, "b": 3.93, "c": 5.59, "beta": 113.9}, "sites": [["Na", "2a", 0, 0, 0], ["Np", "4i", 0.3382, 0, 0.3369], ["F", "4i", 0.0986, 0, 0.4392], ["F", "4i", 0.1767, 0, 0.9491], ["F", "4i", 0.2929, 0, 0.6913], ["F", "4i", 0.4801, 0, 0.2449]], "relaxed_in": "r²SCAN+U (U = 1 eV on Np)", "starting_structure": "a calculated one from the Alexandria database"}, "ground_state": {"method": "r²SCAN+U", "program": "dft", "energy_above_hull_meV_per_atom": 18, "magnetic_order": "ferromagnetic", "kind_of_order_is_decided_in_this_method": false}, "notes_on_the_results": {"notes": ["In 10²¹ V/m², Vzz comes out as +14.2 (asymmetry 0.44) at Np. That isn't given as a value, since the f shell may be partly filled, and this calculation can't be relied on for which of its orbitals are filled.", "At F1, F2, F3 and F4, a coarser mesh of k-points may change the gradient by up to a quarter, or by 0.04 × 10²¹ V/m² where it is small.", "Where the asymmetry is near 1, Vzz's sign and axis say little.", "The remaining notes are on the crystal's structure and ground state.", "The magnetic order is undecided, since the lowest states are too close to rank with confidence.", "The electrons with a U may settle in several states, and this is the lowest that a search found in this cell.", "The ground state's Fermi level lies about 0.1 eV above a gap of about 1.0 eV, with 1 electron between them for every 11 atoms, and about 0.1 eV below a gap of about 1.6 eV, with 1 hole between them for every 11 atoms.", "The crystal comes out as a metal with its U, which suits insulators: a U favours moments, and an order of charges or orbitals that would open a gap can be missed."]}, "run_times": {"this_property": ["r²SCAN+U single point with electric field gradients, 2 runs (11 atoms, spin-polarised): 71 s (648 k-points) and 4.1 min (1,536 k-points) on 16 vCPUs (Intel Xeon)."]}}